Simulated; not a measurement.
{"formula": "Sr3Ca5", "space_group": "R-3m", "property": "relaxed structure and formation energy", "method": {"name": "r²SCAN", "program": "dft", "known_error": "On alloys and other crystals with few anions or none in our tests, it missed measured formation enthalpies by 0.05 eV per atom and volumes by 1.5% on average. Its competing phases and elements may have used any of our builds. Put on one zero, their energies agreed within 0.13 meV per atom in nine of ten, but about one magnetic run in fifty ended in another state."}, "notes": ["A learned potential took the relaxation's first steps, and DFT finished it. No distortion of lower symmetry was looked for, except any that an order of spins or orbitals brings, so the crystal may be unstable against one.", "The hull is built from a list of measured and predicted phases of these elements, in the same method. Most of those were relaxed by a learned potential and then loosely by DFT, which in a few left the potential's cell as it was.", "The states at the Fermi level are averaged over about 0.1 eV.", "A label such as Sr1 counts that element's sites, in the structure's order.", "The formation energy is relative to fcc Sr (ferromagnetic in r²SCAN, unlike the real metal; the moments lower that metal by about 8 meV per Sr atom) and fcc Ca."], "caution": "Some of these results are doubtful; see the notes after them.", "values": {"formation_energy_eV_per_atom": 0.014, "energy_above_hull_meV_per_atom": 20, "cohesive_energy_eV_per_atom": 1.96, "band_gap_eV": 0.0, "states_at_fermi_level_per_eV_per_atom": 0.74, "unenhanced_sommerfeld_coefficient_mJ_per_K2_per_mol_of_atoms": 1.74, "density_g_per_cm3": 2.0, "volume_Å3_per_atom": 48.07, "magnetic_order": "ferromagnetic", "kind_of_order_is_decided_in_this_method": false, "net_moment_μB_per_formula_unit": 0.83, "dimensions_of_bonding": 3, "is_polar": false, "nearest_neighbours_Å": {"Ca–Ca": 3.94, "Sr–Sr": 4.08}, "neighbours": {"Sr1": "12 Sr (6 at 4.08 and 6 at 4.30 Å) [cuboctahedron]", "Sr2": "9 Sr (6 at 4.08 and 3 at 4.30 Å) and 3 Ca at 4.13 Å [cuboctahedron]", "Ca1": "12 Ca (6 at 3.94 and 6 at 4.08 Å) [cuboctahedron]", "Ca2": "12 Ca (3 at 3.94, 3 at 3.95 and 6 at 4.08 Å) [cuboctahedron]", "Ca3": "9 Ca (3 at 3.95 and 6 at 4.08 Å) and 3 Sr at 4.13 Å [cuboctahedron]"}, "lowest_mixture_of_other_formulas": [{"formula": "Sr2Ca", "space_group": "P-3m1", "share_of_atoms": 0.562, "formation_energy_eV_per_atom": -0.01, "structure_is_from": "our own calculations"}, {"formula": "Ca", "share_of_atoms": 0.438}], "energy_above_that_mixture_meV_per_atom": 20}, "structure": {"cell": {"a": 4.083, "c": 79.903}, "sites": [["Sr", "3a", 0, 0, 0], ["Sr", "6c", 0, 0, 0.3784], ["Ca", "3b", 0, 0, 0.5], ["Ca", "6c", 0, 0, 0.1272], ["Ca", "6c", 0, 0, 0.2458]], "relaxed_in": "r²SCAN", "before_relaxation": {"source": "a calculated one from the Alexandria database", "space_group": "R-3m", "cell": {"a": 4.042, "c": 78.877}, "sites": [["Sr", "3a", 0, 0, 0], ["Sr", "6c", 0, 0, 0.3781], ["Ca", "3b", 0, 0, 0.5], ["Ca", "6c", 0, 0, 0.1269], ["Ca", "6c", 0, 0, 0.2462]]}}, "notes_on_the_results": {"notes": ["Another structure of this formula, one from Alexandria in space group Cmmm, lies 6 meV per atom above the crystal.", "The magnetic order is undecided, since no order with opposed spins was tried. DFT often gives a metal weak moments that the real one lacks, so this one's may not be real."]}, "run_times": {"relaxation_and_ground_state": ["The learned potential PET-MAD, first guess at the structure, which DFT may not use (8 atoms): 14 s on 4 vCPUs (Intel Xeon).", "r²SCAN single point, 4 runs (8 atoms): from 11 s (100 k-points, light settings) to 52 s (49 k-points, spin-polarised) on 4 vCPUs (Intel Xeon), summing to 2.4 min.", "r²SCAN relaxation, 3 runs (8 atoms): from 19 s (289 k-points, 5 steps) to 89 s (289 k-points, spin-polarised, 3 steps) on 16 vCPUs (Intel Xeon), summing to 2.4 min.", "r²SCAN single point with band energies (8 atoms, 289 k-points, bands at 60 k-points, spin-polarised): 47 s on 16 vCPUs (Intel Xeon).", "Together these used 61 vCPU-minutes."]}}